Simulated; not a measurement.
{"formula": "La3PN", "space_group": "P2_1/m", "property": "plasma frequency and Fermi velocity", "method": {"name": "r²SCAN+rVV10", "program": "The DFT code and BoltzTraP2 26.3.1", "known_error": "In our tests on 28 metals, its plasma frequencies missed the measured ones by 13% in the median and were mostly too high, most of all in the magnets Fe and FeSn, at 1.7 and 2.6 times the measured."}, "notes": ["BoltzTraP2 interpolated the bands from 4141 irreducible k-points. The sums over the Fermi surface are at 300 K, without spin–orbit coupling, averaged over magnetic domains. The plasma frequency is Drude's, unscreened. All electrons are taken to have one mean free path λ, which isn't calculated. Correlations that make electrons heavier are left out.", "These are the figures of the magnetic order that is given, and can change much with that order."], "caution": "The crystal's structure or ground state is in some doubt; see the notes after the results.", "structure": {"cell": {"a": 6.816, "b": 4.091, "c": 10.839, "beta": 97.74}, "sites": [["La", "2e", 0.1616, 0.25, 0.1086], ["La", "2e", 0.2817, 0.25, 0.7682], ["La", "2e", 0.7644, 0.25, 0.5588], ["P", "2e", 0.4703, 0.25, 0.3354], ["N", "2e", 0.0206, 0.25, 0.8833]], "relaxed_in": "r²SCAN+rVV10", "starting_structure": "a calculated one from the Alexandria database"}, "values": {"plasma_frequency_eV": 1.17, "rms_fermi_velocity_1e5_m_per_s": 2.01, "resistivity_times_mean_free_path_1e-16_ohm_m2": 78.3, "lowest_plasma_frequency_eV": 0.7, "highest_plasma_frequency_eV": 1.35, "resistivity_times_mean_free_path_along_best_axis_1e-16_ohm_m2": 54.4, "resistivity_times_mean_free_path_along_worst_axis_1e-16_ohm_m2": 183}, "ground_state": {"method": "r²SCAN+rVV10", "program": "dft", "energy_above_hull_meV_per_atom": 102, "magnetic_order": "antiferromagnetic"}, "notes_on_the_results": {"notes": ["The plasma frequency is 1.35 eV along b, 1.33 normal to the bc plane and 0.70 along c, with a root mean square of 1.17. On their own k-mesh, these sums have 0.39 states per eV and atom at the Fermi level.", "The resistivity times λ is 54.4 × 10⁻¹⁶ Ω m² along b, 69.1 normal to the bc plane and 183 along c, with a harmonic mean of 78.3.", "The remaining notes are on the crystal's structure and ground state.", "Each spin is spread over several atoms or lies between them. The spin density's absolute value adds up to 1.05 μB per formula unit, and the moments within atomic spheres, without their signs, to 0.14. The state that counts as parallel spins has a net moment of 0.06 μB per formula unit, though part of that state's own spin density is opposed, so that its absolute value adds up to 1.10. DFT often gives a metal weak moments that the real one lacks, so this one's may not be real.", "In its magnetic order, a distortion strains the crystal by up to 0.7% and shifts atoms by up to 0.05 Å, which is averaged out in the structure that is given."]}, "run_times": {"this_property": ["r²SCAN+rVV10 single point with band energies, 17 runs (20 atoms, 144 k-points, spin-polarised): from 3.6 min (bands at 74 k-points) to 18 min (bands at 592 k-points) on 16 vCPUs (Intel Xeon), summing to 2.3 h.", "BoltzTraP2, band interpolation and Boltzmann transport, 4 runs (20 atoms, 14 bands): from 3 s (74 irreducible k-points) to 12 s (1,430 irreducible k-points) on 16 vCPUs (AMD EPYC), summing to 24 s.", "BoltzTraP2, band interpolation and Boltzmann transport (20 atoms, 14 bands, 4,141 irreducible k-points): 45 s on 32 vCPUs (AMD EPYC).", "Together these used 38 vCPU-hours."]}}